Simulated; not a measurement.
{"formula": "CuAlTe2", "space_group": "Pm", "property": "large polarons", "method": {"name": "r²SCAN+rVV10, by Fröhlich's model and Feynman's solution of it, from the band masses, the Born charges and the vibrations at Γ, with the response to a field in r²SCAN", "program": "dft", "known_error": "In our tests on six simple semiconductors and halides, the electrons' coupling lay within 20% of the value that follows from measurements in five (listed by Devreese, arXiv:cond-mat/0004497) and was half of it in CuCl (whose measured phonon we took from memory), and holes, edges of d or f bands and compounds of Pb, Bi or Po weren't tested."}, "notes": ["Spin–orbit coupling is left out. Where an edge is made of the levels of Te, other than s levels, it can change that carrier's mass severalfold, and the other values change with the mass.", "Masses are in electron masses, at the polar phonons' energy from each band edge, and α is the Fröhlich coupling. The model leaves out short-range forces, which can trap a carrier whatever its α.", "Here k is in the reciprocal vectors of the cell that is given.", "The remaining notes are on the crystal's structure and ground state.", "r²SCAN+rVV10 puts Cu's and Ag's filled d levels too high, so such a compound's gap is typically 0.6 to 1.1 eV too narrow, and can close.", "With spin–orbit coupling a gap in r²SCAN+rVV10 is usually too narrow, so it needn't be nearer the real one than the gap without."], "caution": "Some of these results are doubtful; see the notes after them.", "values": {"electron_frohlich_coupling": null, "electron_polaron_binding_meV": null, "electron_polaron_mass_m_e": null, "hole_frohlich_coupling": null, "hole_polaron_binding_meV": null, "hole_polaron_mass_m_e": null, "mean_longitudinal_polar_phonon_meV": null}, "structure": {"cell": {"a": 4.091, "b": 4.085, "c": 6.309, "beta": 90.81}, "sites": [["Cu", "1a", 0, 0, 0], ["Al", "1b", 0.4561, 0.5, 0.9987], ["Te", "1a", 0.4845, 0, 0.7301], ["Te", "1b", 0.9565, 0.5, 0.2677]], "relaxed_in": "r²SCAN+rVV10", "starting_structure": "a calculated one from the Alexandria database"}, "ground_state": {"method": "r²SCAN+rVV10", "program": "dft", "energy_above_hull_meV_per_atom": 55, "magnetic_order": "none"}, "notes_on_the_results": {"notes": ["A polar vibration is so soft that the coupling depends on small errors in the forces. The lowest polar one lies at 21 cm⁻¹, and its kinetic energy is 68% Te and 26% Cu. Adding (2.5 meV)² to the square of each vibration's energy changes the coupling by more than our limit of 8%.", "ε∞ is 7.66 and ε₀ is 10.3, and 1/ε∞ − 1/ε₀, as a mean over directions, is 0.0315. The longitudinal polar modes that screen most lie between 5 and 36 meV. One mean stands for them only roughly. Of all this, only ε∞ counts as a value.", "Electrons, at the zone-boundary point k = (0.5, 0.5, 0): the conductivity mass is 0.51, and α uses ⟨√m⟩² = 0.57. Summed over the polar modes, α is 0.64, and with a mean phonon of 23 meV the length √(ħ/2mω) is 17.1 Å. The polaron is bound by 15.0 meV, and its mass is 0.58. By direction and band, the masses run from about 0.27 to 0.90 or more, so one mass stands for them only roughly. None of these numbers for the electrons counts as a value, since they rest on that soft vibration, and since in r²SCAN+rVV10 another valley at Γ, or a flat stretch of the band, lies within 0.05 eV of their edge, and the model leaves that out.", "Holes, at Γ: the conductivity mass is 0.37, and α uses ⟨√m⟩² = 0.55. Summed over the polar modes, α is 0.59, and with a mean phonon of 24 meV the length √(ħ/2mω) is 17.2 Å. The polaron is bound by 14.1 meV, and its mass is 0.44. With the band's anisotropy, the coupling is taken to add to the polaron's mass as α = 0.96 would in a round band. By direction and band, the masses run from about 0.15 to 3.5 or more, so one mass stands for them only roughly. None of these numbers for the holes counts as a value, since they rest on that soft vibration.", "The stiffness against its softest strain is too small, or too uncertain, to tell whether the structure is mechanically stable.", "With so narrow a calculated gap, ε∞ and a light band's mass can be far off, and the polarons' values with them.", "The remaining notes are on the crystal's structure and ground state.", "The crystal lies 55 meV per atom above another structure of this formula, a measured one (COD 1542203) in space group I-42d."]}, "run_times": {"this_property": ["r²SCAN+rVV10 finite-difference Γ-point phonons with their ground state (4 atoms, 216 k-points): 34 s on 16 vCPUs (AMD EPYC).", "r²SCAN DFPT permittivity and Born charges with their ground state (4 atoms, 216 k-points, 1,000-point k-mesh for the density and further k-points of its own for the field's response): 34 s on 16 vCPUs (AMD EPYC).", "r²SCAN+rVV10 single point with band energies, 5 runs (4 atoms, 90 k-points): from 4 s (bands at 10 k-points) to 13 s (bands at 105 k-points) on 4 vCPUs (AMD EPYC), summing to 42 s.", "Together these used 21 vCPU-minutes."]}}